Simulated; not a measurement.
{"formula": "BiCuOTe", "space_group": "P4/nmm", "property": "surface energy and work function", "of": {"face": "(1 0 1)", "termination": "Te, with CuO at 0.66 Å beneath it as cut"}, "method": {"name": "r²SCAN on a slab", "program": "dft", "known_error": "In our r²SCAN tests, work functions were 0.2 eV too low on average and up to 0.7 (37 faces of 16 crystals), and five elements' mean surface energies within 21% of measurement; compounds' are untested."}, "notes": ["The surface stress is rough: in our test on one face of a metal, it went from 0.8 to 1.9 N/m with the mesh and the thickness.", "The cut breaks 4.8 Bi–O (2.35 Å), 4.8 Cu–Cu (2.85 Å) and 4.8 Cu–Te (2.65 Å) bonds per nm², besides 9.5 Bi–Te (3.42 Å) contacts, for the two new faces together.", "The slab is bare and stoichiometric. A learned potential (PET-OMat) chose its cut and starting positions, from which r²SCAN relaxed it, with its middle held. A reconstruction may have been missed, and no other thickness was tried.", "The values leave out spin–orbit coupling.", "The remaining notes are on the crystal's structure and ground state.", "r²SCAN puts Cu's and Ag's filled d levels too high, so such a compound's gap is typically 0.6 to 1.1 eV too narrow, and can close."], "values": {"surface_energy_J_per_m2": 0.46, "work_function_eV": 4.39, "tensile_surface_stress_averaged_over_directions_N_per_m": -0.3, "outer_atoms_move_out_from_slab_middle_A": {"Te": 0.14}}, "structure": {"origin_choice": 2, "cell": {"a": 4.026, "c": 9.644}, "sites": [["Bi", "2c", 0.25, 0.25, 0.3741], ["Cu", "2a", 0.75, 0.25, 0], ["O", "2b", 0.75, 0.25, 0.5], ["Te", "2c", 0.25, 0.25, 0.8219]], "relaxed_in": "r²SCAN", "starting_structure": "a calculated one from the Materials Project", "slab": {"atoms": 24, "thickness_A": 11.1, "surface_cell": {"a": 4.03, "b": 10.45, "gamma": 90.0}}}, "ground_state": {"method": "r²SCAN", "program": "dft", "energy_above_hull_meV_per_atom": 24, "magnetic_order": "none"}, "notes_on_the_results": {"notes": ["Another cut of this face gives 0.37 J/m²."]}, "run_times": {"this_property": ["The learned potential PET-OMat, first guess at the structure, which DFT may not use (8 atoms): 15 s on 4 vCPUs (AMD EPYC).", "The learned potential PET-OMat, screening and relaxations of candidate slabs, 3 runs (at most 112 atoms): from 40 s (1 face) to 5.5 min (12 faces) on 16 vCPUs (AMD EPYC), summing to 7.1 min.", "r²SCAN relaxation in a fixed cell (32 atoms, 27 k-points, cell with vacuum, 6 steps): 1.7 min on 4 vCPUs (Intel Xeon 6975P-C).", "r²SCAN relaxation in a fixed cell, 3 runs (24 atoms, 36 k-points, cell with vacuum, 6 steps): 38 to 44 s each on 16 vCPUs (AMD EPYC), summing to 2.0 min.", "r²SCAN single point, 4 runs: from 42 s (8 atoms, 1,512 k-points) to 2.9 min (32 atoms, 70 k-points, cell with vacuum) on 4 vCPUs (Intel Xeon), summing to 6.4 min.", "r²SCAN single point, 3 runs (24 atoms, 84 k-points, cell with vacuum): 33 to 40 s each on 16 vCPUs (AMD EPYC), summing to 1.8 min.", "r²SCAN single point with band energies (24 atoms, 84 k-points, bands at 21 k-points, cell with vacuum): 47 s on 16 vCPUs (AMD EPYC).", "Together these used 3.7 vCPU-hours.", "These runs were for 4 cuts of its faces together."]}}